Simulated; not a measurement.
{"formula": "Rb2PuAs2O6", "space_group": "P-3m1", "property": "orbital make-up of the electronic states", "method": {"name": "r²SCAN+U (U = 1 eV on Pu), with Löwdin's projections of the states", "program": "dft", "known_error": "We haven't tested it with a U on an f shell, and without a U another choice of orbitals often changes a share by 10 to 60% of itself, and typically moves a centre by 0.1 eV, or by 0.3 for an early metal's d and 0.7 for a metal's p."}, "notes": ["The DFT code projects the states on free atoms' orbitals, made orthogonal by Löwdin's method, and our own script averages over energy, so counts and shares are approximate.", "A shell's centre is the mean energy of the middle 80% of its filled states, over all its element's atoms, and its marks are the means around their 10% and 90% points. Its count includes its share of the bonds, so a formally empty shell has one too.", "What a shell has below the lowest energy that is counted, as in the 2s bands of N, O and F, is left out, so its count can be short.", "Energies are from the valence-band top, and states are counted down to −12 eV, or −17 for Rb 4p and As 4s. A shell may have gaps between its marks, so its centre is a mean and needn't be a level. Weight in a distant band can pull a mark far out, and the centre too.", "The U lowers the filled states of the shell that it acts on and raises the empty ones, so these figures depend on its size.", "In reality the 5f states of Pu are much changed by spin–orbit coupling and by correlation, which are left out, so their figures are only a rough guide.", "The shares of the highest filled and the lowest empty state are means over any states that are degenerate with them. Those within 0.3 eV can differ, since a flatter band nearby can outweigh that state.", "The rest of the states lies in shells that aren't named, such as most elements' outer s, or in no orbital, as between the atoms. Most metals' empty p shells aren't projected on, so their neighbours' counts and shares take in part of that weight.", "The d shell of Pu is wide enough to take in part of the neighbours' states, so its weight in the filled states can be too high.", "These states are calculated without spin–orbit coupling, which would split Rb 4p.", "The remaining notes are on the crystal's structure and ground state.", "r²SCAN+U can choose the wrong magnetic order, or give one to a crystal that really has none.", "With a U, an order of the f orbitals can distort a crystal far more than it really does."], "caution": "The crystal's structure or ground state is in some doubt; see the notes after the results.", "structure": {"cell": {"a": 5.985, "c": 7.34}, "sites": [["Rb", "2d", "1/3", "2/3", 0.2063], ["Pu", "1a", 0, 0, 0], ["As", "2d", "1/3", "2/3", 0.7256], ["O", "6i", 0.1817, 0.8183, 0.8353]], "relaxed_in": "r²SCAN+U (U = 1 eV on Pu)", "starting_structure": "a calculated one from the Alexandria database"}, "values": {"filled_shells": {"Rb 4p": {"electrons_per_atom": 6.0, "centre_eV": -9.79, "lower_mark_eV": -9.9, "upper_mark_eV": -9.6}, "Pu 6d": {"electrons_per_atom": 1.6, "centre_eV": -3.48, "lower_mark_eV": -7.5, "upper_mark_eV": -1.4}, "Pu 5f": {"electrons_per_atom": 4.8, "centre_eV": -1.55, "lower_mark_eV": -3.5, "upper_mark_eV": -0.5}, "As 4s": {"electrons_per_atom": 1.2, "centre_eV": -7.22, "lower_mark_eV": -9.4, "upper_mark_eV": -0.6}, "As 4p": {"electrons_per_atom": 1.8, "centre_eV": -3.76, "lower_mark_eV": -5.6, "upper_mark_eV": -0.6}, "O 2p": {"electrons_per_atom": 4.9, "centre_eV": -2.77, "lower_mark_eV": -5.9, "upper_mark_eV": -0.9}}, "shares_within_0.3_eV_of_the_valence_band_top_percent": {"O 2p": 43, "Pu 5f": 28, "As 4p": 13, "As 4s": 9, "Pu 6d": 1, "the rest": 5}, "shares_within_0.3_eV_of_the_conduction_band_bottom_percent": {"Pu 5f": 88, "O 2p": 5, "As 4p": 3, "the rest": 3}, "shares_of_the_highest_filled_state_percent": {"O 2p": 43, "Pu 5f": 29, "As 4p": 14, "As 4s": 10, "the rest": 5}, "shares_of_the_lowest_empty_state_percent": {"Pu 5f": 92, "O 2p": 3, "As 4p": 2, "the rest": 3}}, "ground_state": {"method": "r²SCAN+U", "program": "dft", "energy_above_hull_meV_per_atom": 54, "magnetic_order": "antiferromagnetic"}, "notes_on_the_results": {"notes": ["The highest energy at which Rb 4p holds most of the states is −9.63 eV, and the next band begins 0.15 eV above that.", "The remaining notes are on the crystal's structure and ground state.", "The crystal's relaxation began in space group C2/m with 11 atoms in the primitive cell, and ended within 0.03 Å of the higher symmetry of space group P-3m1.", "The ground state's moments on plutonium are the spins alone, without the orbital moments that spin–orbit coupling brings. The real moments on plutonium, and their order, may be quite different, or they may vanish.", "An order of the f orbitals strains the crystal by up to 0.3% and shifts atoms by up to 0.02 Å, which is averaged out in the structure that is given.", "The electrons with a U may settle in several states, and this is the lowest that a search found in this cell."]}, "run_times": {"this_property": ["r²SCAN+U single point with density of states (22 atoms, 60 k-points, 480-point k-mesh for the density of states, spin-polarised): 8.0 min on 16 vCPUs (Intel Xeon)."]}}